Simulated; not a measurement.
{"property": "formation energy and charge levels of a defect in a 2D semiconductor or insulator", "host": "monolayer ZrSe₂ (1T)", "formula": "ZrSe2", "defect": "Br on a site of Se", "symbol": "Br_Se", "series": ["Atoms on a site of Se, in monolayer ZrSe₂, with what is put in changing", "Monolayers with Br on the site of an anion, with the host changing"], "method": "Plane-wave PAW DFT in our DFT code, on a free-standing monolayer that repeats only in its plane, with no symmetry and no vibrations. r²SCAN+rVV10 made 42 rough relaxations in a cell of 36 sites at one k-point, from different sites, remade bonds, random moves and net spins, and from the lowest neutral shapes among 120 relaxations in the learned potential PET-MAD and in another. r²SCAN+rVV10 relaxed the lowest few at each charge in the main cell of 108 sites at Γ, and HSE06, which has no dispersion here, relaxed the lowest few of those, and each charge's shape at the next. r²SCAN+rVV10 also tried HSE06's lowest. rev-vdW-DF2 relaxed only r²SCAN+rVV10's lowest, or failing that HSE06's. Each of these three functionals has its own lattice, which is held. Forces were brought under 0.025 eV/Å. The charges from −2 to +2 were tried. The screened hybrid is a single point on HSE06's structure. It is r²SCAN with a share of exact exchange that follows the sheet's calculated screening, from 7% at short range to 100% at long range. Spin–orbit coupling is only in the values that name it, which are single points with any moment along the normal. Each listed charge's lowest state in the main cell was tested by our DFT code's search for lower electronic states. A charged cell is corrected to a lone defect by our own form of the dielectric-slab correction (after Komsa and others, Phys. Rev. X 4, 031044), with r²SCAN+rVV10's static polarisabilities and the far atoms' potentials. The large cell has 192 sites.", "lab_check_and_known_error": "This kind missed its lab check for levels, sites and ionisation energies, and passed it for the type of doping. The levels were measured by tunnelling in Mo and W dichalcogenides on substrates, while these sheets are free, and are themselves uncertain by 0.1 to 0.35 eV. With spin–orbit shifts added, HSE06's one-electron levels missed 21 measured depths by 0.30 eV on average (14% of the gap, against a mark of 10%), mostly by being shallower, and ordered 87% of clearly different pairs rightly. Its charge transition levels missed 12 by 0.29 eV (15%), the screened hybrid's by 0.27 (14%), and both ordered only 55% rightly. HSE06 had the measured type of doping in 24 of 26 cases, and the site, shape or spin in 10 of 14, some of them measured on thicker crystals, and two hosts' ionisation energies missed by 3% on average. Before doubtful measurements were set aside those were 25 of 29, 10 of 15 and, for three hosts, 6%. No formation energy was checked against a measurement. In r²SCAN+rVV10, and mostly in Mo and W dichalcogenides, a cell about twice as large moved formation energies and levels by 0.02 eV on average (under 1% of the mean energy or gap), though a shallow carrier's can move by 0.2. In that functional VASP repeated 49 formation energies to 0.02 eV on average (0.7% of their mean size), and 99 levels to under 0.01 eV (0.3% of the gap). In 59 cases from across this kind, a search with three times the starts found an HSE06 state that was over 0.1 eV lower (4% of a typical gap) at 10 of 195 charges, by up to 0.85 eV, though at none in a Mo or W dichalcogenide.", "definitions": "A defect counts as named while its guests stay near their sites and no other atom leaves its own by most of a bond. Other defects of the same atoms, such as swaps, weren't searched in full. Charge transition levels are thermodynamic, between the lowest shapes and spins found at each charge, and include the weakly screened energy of charging a sheet in vacuum. Of the band gaps, only the screened hybrid's and G₀W₀'s have that energy too, so a level just beyond another method's edge (a negative depth) can be inside a free sheet's gap. The screened hybrid's depths can be a few tenths of an eV too large, as its gap is mostly wider than G₀W₀'s and lacks spin–orbit coupling. A substrate or a dielectric would narrow the gap, and make donors and acceptors shallower. A carrier spreads over the cell if its mean weight on the outer half of the atoms is over 60% of that on all. A charge that is only such a carrier isn't counted, and a method that doesn't hold a charge has no value for its levels. A defect that is positive at mid-gap acts as a donor, and one that is negative as an acceptor, while a neutral one may still be a deep trap. There two charges are given where a level lies within 0.1 eV, and a neutral defect's spread carrier counts as given up. The screening length is 2π times the in-plane polarisability. One-electron levels are Kohn–Sham eigenvalues above that method's valence band, aligned by the far atoms with no charge correction. They're among the ten bands on either side of the last filled one, less those that spread over the cell. Without spin or spin–orbit coupling each holds two electrons. HSE06's solid reservoirs have r²SCAN+rVV10's cells, which are scaled to its own minimum unless they hold layers, chains or molecules. In a limit that is rich in one of the host's elements, the monolayer sets the other's, and no further compound is considered. A method in which the monolayer is unstable against its elements has no such limits. Heights count from the bent sheet, and nearest atoms are in Å from the defect's middle, with z along the normal. Moments are Hirshfeld's. A small v is a vacancy.", "notes": ["At the charge +2, r²SCAN+rVV10 didn't hold a further hole at the defect.", "At the charge -1, r²SCAN+rVV10 didn't hold a further electron at the defect.", "At the charge -2, r²SCAN+rVV10 didn't hold a further electron at the defect."], "host_values": {"lattice_constants_Å": {"HSE06": [3.792], "r²SCAN+rVV10": [3.793], "rev-vdW-DF2": [3.777]}, "bonds_in_HSE06_Å": {"Zr–Se": [2.69]}, "band_gap_eV": {"HSE06": 1.21, "screened hybrid": 1.82, "r²SCAN+rVV10": 0.84, "rev-vdW-DF2": 0.46, "r²SCAN+rVV10 with spin–orbit coupling": 0.69, "G₀W₀ from r²SCAN, on HSE06's structure": 1.74}, "valence_band_from_the_vacuum_eV": {"HSE06": -6.18, "screened hybrid": -6.5, "r²SCAN+rVV10": -5.99, "rev-vdW-DF2": -5.76, "r²SCAN+rVV10 with spin–orbit coupling": -5.83}, "static_screening_length_in_r²SCAN+rVV10_Å": 169.1, "carriers_trapped_by_the_perfect_sheet": {"about": "In the same cells and methods, the sheet with no defect was searched for a pair of holes or of electrons that traps itself, from joined atoms and broken bonds, and in HSE06 for a single carrier, from a few distortions. A positive depth means that they are lower trapped than in the band, and a negative one that the state is metastable. No barrier to trapping was calculated, and none of this was checked against a measurement.", "states": [{"carriers": "two holes", "structure_in_HSE06": "Of the host's atoms, these have drawn together: Se–Se from 3.79 to 2.39 Å. Of the host's atoms, these have drawn apart: Se–Zr from 2.69 to 3.69 Å (×2). The sheet bends by 0.3 Å across the cell.", "transition": "(+2/0)", "above_the_valence_band_eV": {"HSE06": -0.48, "screened hybrid": -0.25, "r²SCAN+rVV10": -0.73}}]}, "formation_energy_eV_per_formula_unit": {"HSE06": -4.71, "r²SCAN+rVV10": -4.49, "rev-vdW-DF2": -3.9}}, "formation_energy_when_neutral_eV": {"caution": "Some of these results are doubtful; see the notes after them.", "from solid Br (Cmce) and solid Se (P3_121)": {"HSE06": -0.01, "r²SCAN+rVV10": -0.17, "rev-vdW-DF2": -0.32, "r²SCAN+rVV10 in the large cell": -0.12}, "on the two limits": "They are lower bounds, since a guest's own compounds with the host's elements may form first, which can raise them by several eV.", "Zr-rich, with Br from solid Br (Cmce)": {"HSE06": -2.36, "r²SCAN+rVV10": -2.41, "rev-vdW-DF2": -2.27}, "Se-rich, with Br from solid Br (Cmce)": {"HSE06": -0.01, "r²SCAN+rVV10": -0.17, "rev-vdW-DF2": -0.32}, "notes_on_the_results": {"caution": ["A carrier spreads over the cell, so this value depends on the cell's size. In r²SCAN+rVV10 it moves by +0.12 eV from Γ to the zone's boundary."]}}, "charge_with_the_Fermi_level_at_mid_gap": {"HSE06": "+1", "screened hybrid": "+1", "r²SCAN+rVV10": "+1", "rev-vdW-DF2": "+1"}, "charges_stable_within_the_gap": {"HSE06": [1, 0], "screened hybrid": [1, 0]}, "charge_transition_levels": [{"transition": "(+1/0)", "caution": "Some of these results are doubtful; see the notes after them.", "from_the_vacuum_eV": {"HSE06": -5.17, "screened hybrid": -5.2, "r²SCAN+rVV10": -5.31, "rev-vdW-DF2": -5.46, "r²SCAN+rVV10 with spin–orbit coupling": -5.31, "r²SCAN+rVV10 in the large cell": -5.29}, "above_the_valence_band_eV": {"HSE06": 1.01, "screened hybrid": 1.3, "r²SCAN+rVV10": 0.67, "rev-vdW-DF2": 0.3, "r²SCAN+rVV10 with spin–orbit coupling": 0.52, "r²SCAN+rVV10 in the large cell": 0.69}, "below_the_conduction_band_eV": {"HSE06": 0.2, "screened hybrid": 0.52, "r²SCAN+rVV10": 0.17, "rev-vdW-DF2": 0.16, "r²SCAN+rVV10 with spin–orbit coupling": 0.17, "r²SCAN+rVV10 in the large cell": 0.15}, "notes_on_the_results": {"caution": ["A carrier spreads over the cell, so this is a shallow, band-like level whose depth is mostly set by the cell's size, above all in the screened hybrid. In r²SCAN+rVV10 it moves by +0.07 eV from Γ to the zone's boundary."]}}], "agreement_of_the_methods": "HSE06, r²SCAN+rVV10 and rev-vdW-DF2 agree on the sign of the formation energy from the elements, and span 0.31 eV, or 97% of the largest. HSE06, screened hybrid, r²SCAN+rVV10 and rev-vdW-DF2 agree on its charge at mid-gap. From the vacuum, the 4 functionals' (+1/0) levels span 0.29 eV, or 24% of HSE06's gap.", "states": [{"charge": 1, "method": "HSE06", "net_spin_μB": 0, "structure": "One Br lies on a site of Se, with 3 Zr at 2.87 Å.", "Bader_charges_e": ["Br -0.68"], "one_electron_levels_in_the_gap_eV": {"HSE06": [], "r²SCAN+rVV10 with spin–orbit coupling": []}, "charge_correction_eV": 0.41, "nearest_atoms": ["Br 0.00 0.00 1.52", "Zr 0.00 -2.33 -0.16", "Zr 2.02 1.17 -0.16", "Zr -2.02 1.17 -0.16", "Se -1.89 3.25 1.49", "Se 1.89 3.25 1.49", "Se -1.87 -3.26 1.49", "Se 1.87 -3.26 1.49", "Se 3.76 0.01 1.49", "Se -3.76 0.01 1.49", "Se 0.00 2.17 -1.61", "Se 1.88 -1.09 -1.61", "Se -1.88 -1.09 -1.61"]}, {"charge": 0, "method": "HSE06", "net_spin_μB": 1, "structure": "One Br lies on a site of Se, with 3 Zr at 2.87 Å.", "Bader_charges_e": ["Br -0.68"], "electrons_spread_over_the_cell": 1, "one_electron_levels_in_the_gap_eV": {"HSE06": [], "r²SCAN+rVV10 with spin–orbit coupling": []}, "nearest_atoms": ["Br 0.00 0.00 1.53", "Zr 0.00 -2.33 -0.15", "Zr 2.02 1.17 -0.15", "Zr -2.03 1.17 -0.14", "Se 1.87 -3.26 1.50", "Se -1.87 -3.26 1.50", "Se -1.89 3.26 1.51", "Se 3.76 0.01 1.50", "Se -3.77 0.01 1.51", "Se 1.89 3.26 1.50", "Se 0.00 2.18 -1.59", "Se -1.89 -1.08 -1.60", "Se 1.88 -1.08 -1.60"]}], "run_times": ["r²SCAN+rVV10 single point in our DFT code (36 atoms): 15 s on 4 vCPUs (AMD EPYC).", "r²SCAN+rVV10 rough relaxations of the search, up to eight in turn, in our DFT code, 12 runs (36 atoms): 31 to 2,163 s each on 4 vCPUs (AMD EPYC, Intel Xeon).", "relaxations with a learned potential, and not DFT (36 atoms): 6 s on one shared H100.", "relaxations with the learned potential PET-MAD, and not DFT (36 atoms): 62 s on 16 vCPUs (AMD EPYC).", "r²SCAN+rVV10 single point in our DFT code, 4 runs (108 atoms): 42 to 186 s each on 16 vCPUs (AMD EPYC, Intel Xeon).", "r²SCAN+rVV10 relaxation in our DFT code, 5 runs (108 atoms): 93 to 432 s each on 16 vCPUs (AMD EPYC, Intel Xeon).", "HSE06 single point in our DFT code (108 atoms): 16 s on one H200.", "HSE06 relaxation in our DFT code, 2 runs (108 atoms): 14 to 26 s each on one H100.", "HSE06 search for a lower electronic state in our DFT code, 2 runs (108 atoms): 45 to 56 s each on one H100.", "r²SCAN+rVV10 search for a lower electronic state in our DFT code, 2 runs (108 atoms): 228 to 827 s each on 16 vCPUs (AMD EPYC, Intel Xeon).", "screened hybrid single point in our DFT code (108 atoms): 32 s on one H200.", "screened hybrid single point with a search for a lower electronic state in our DFT code, 2 runs (108 atoms): 52 to 158 s each on one H100.", "rev-vdW-DF2 single point in our DFT code (108 atoms): 57 s on 16 vCPUs (AMD EPYC).", "rev-vdW-DF2 relaxation with a search for a lower electronic state in our DFT code, 2 runs (108 atoms): 75 to 247 s each on 16 vCPUs (AMD EPYC).", "r²SCAN+rVV10 spin–orbit single point in our DFT code (108 atoms): 15 s on one H200.", "r²SCAN+rVV10 spin–orbit single point with a search for a lower electronic state in our DFT code, 2 runs (108 atoms): 25 to 60 s each on one H100.", "r²SCAN+rVV10 single point in our DFT code (192 atoms): 14 s on one H200.", "r²SCAN+rVV10 relaxation in our DFT code, 2 runs (192 atoms): 23 to 25 s each on one H100."]}